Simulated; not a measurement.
{"formula": "Zr4Pt2In5", "space_group": "P2/m", "property": "Bader charges", "method": {"name": "r²SCAN, with Bader's analysis of the density", "program": "our DFT code", "known_error": "In our tests on over 100 crystals, our DFT code's and VASP's mean charges of an element differed by 0.01 e in the median, and by about 0.3 e at most, in perchlorates, where our DFT code's match a calculation with all the electrons."}, "notes": ["Sites are numbered by element in the order of the structure's list, and are given only where an element's atoms differ by 0.05 e or more.", "A Bader charge is not an oxidation state: in a salt it's usually smaller, and in an alloy it also counts how the atoms share the space.", "Our own script averages the atoms' charges, and gives any maximum of the density on a bond between two like atoms of a non-metal or metalloid to those atoms.", "Electrons between the atoms, as in an electride, count as an atom's unless the density has a maximum there.", "The values leave out spin–orbit coupling."], "values": {"mean_charges_e": {"Zr": 1.46, "Pt": -1.7, "In": -0.48}, "charges_of_unlike_sites_e": {"Zr1": 1.52, "Zr2": 1.4, "In1": -0.55, "In2": -0.47, "In3": -0.47}, "mean_basin_volumes_Å3": {"Zr": 15.8, "Pt": 23.2, "In": 25.2}}, "structure": {"cell": {"a": 7.537, "b": 3.344, "c": 9.366, "beta": 94.39}, "sites": [["Zr", "2m", 0.2735, 0, 0.5627], ["Zr", "2m", 0.3168, 0, 0.1396], ["Pt", "2n", 0.4235, 0.5, 0.3627], ["In", "1b", 0, 0.5, 0], ["In", "2n", 0.0398, 0.5, 0.3248], ["In", "2n", 0.3353, 0.5, 0.8563]], "relaxed_in": "r²SCAN", "starting_structure": "a calculated one, made by putting other elements into a structure from the Materials Project or the Crystallography Open Database and relaxing it with the learned potential PET-OMat"}, "ground_state": {"method": "r²SCAN", "program": "our DFT code", "energy_above_hull_meV_per_atom": 47, "magnetic_order": "none"}, "run_times": {"this_property": ["Our DFT code, r²SCAN single point with Bader charges (11 atoms, 360 k-points): 18 s on 16 vCPUs (AMD EPYC)."]}}